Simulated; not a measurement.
{"reaction": "[Hf(OH)₆]²⁻ + C₃H₄O₄ ⇌ [Hf(C₃H₂O₄)(OH)₄]²⁻ + 2 H₂O", "what": "Exchange of hydroxide, oxide or water for C₃H₄O₄, to give Hf(IV) with 1 × malonate, at a net charge of −2", "ligand": {"name": "malonate", "as_a_neutral_molecule": "C₃H₄O₄", "SMILES_without_its_movable_protons,_and_with_its_donors_numbered": "[O-:1]C(=[O:2])CC([O-:3])=[O:4]"}, "about": "An equilibrium in water at 25 °C and infinite dilution, of the sort that decides what wet etches, cleans and polishes dissolve and keep in solution. A complex here has one central atom, and is given in its lowest form found, with whatever number of bound waters that has. Ions and ligands are crossed to fill series, so many of these species would really precipitate, polymerise or react further, or form too slowly to be seen, and none of that is considered.", "series": ["Exchange of hydroxide, oxide or water for C₃H₄O₄, to give M(IV) with 1 × malonate, at a net charge of −2", "Exchange of hydroxide, oxide or water for L, with a charge of 0, to give Hf(IV) with 1 × L, at a net charge of −2", "Exchange of hydroxide, oxide or water for C₃H₄O₄, to give Hf(IV) with n × malonate, at a net charge of −2", "Exchange of hydroxide, oxide or water for C₃H₄O₄, to give Hf(IV) with 1 × malonate, at a net charge of q"], "method": {"solvent": "There are two models of the water, both inside a continuum. The fuller one gives each solute 12 explicit outer waters, beyond any that are bound to its centre. The other has no outer waters. The continuum has no hydrogen bonds, and hydrates small or highly charged ions too weakly, so without outer waters a reaction that neutralises charge is often too favourable by many powers of ten.", "structures": "The learned potential OrbMol-v2, with a cheap continuum and corrections from DFT, searched the number of bound waters, the donors, the protons' places, the shape and the conformation. The lowest forms were then relaxed in B3LYP-D4 by PySCF, in C-PCM water with SMD's radii, with def2-SVP on H to F, def2-TZVP on heavier atoms (less the main groups' f functions), and diffuse functions on N, chalcogens and halogens. They were ranked by their free energy in ωB97M-V, the main method, less 8 kJ/mol for each bound water, which is our estimate of its gain from outer waters. The lowest was given outer waters, as were any close second and any likely form with one or two more bound waters, which may last only among outer ones. The lowest of those was then taken, by that method and the potential's vibrations, or by DFT's own where those were in doubt. It's used in every method. The model with no outer waters uses the form from which that cluster was begun, which needn't be its own lowest. Except under its clusters, a species is described below as it is with no outer waters.", "outer_waters": "The learned potential searched about 250 arrangements of the outer waters on that form, and B3LYP-D4 relaxed the whole of the likeliest cluster in which the solute keeps its protons and ligands. Its vibrations are from one-sided differences of DFT's forces, less the potential's estimate of their anharmonic error. A solute X has the chemical potential of X(H₂O)₁₂, less that of (H₂O)₁₂ at a twelfth of the liquid's concentration. One minimum so stands for the liquid's many arrangements. Bound waters may come off as it relaxes, which leaves more than 12 outer ones, and those further ones are subtracted at water's own chemical potential. The solute's conformation isn't searched again among the waters, so it may keep an inner hydrogen bond that they would really open. A free ligand, or an ion with only water's ligands, usually has the mean of two or three independent searches. Any CCSD(T) value with outer waters is ωB97M-V's, plus what CCSD(T) changes in the reaction without them, in which each proton is for this counted as H₃O⁺ less H₂O. There is none if a species has another form among the waters.", "free_energies": "All methods share the terms for nuclear motion: a rigid rotor with B3LYP-D4's unscaled harmonic vibrations, from differences of its forces, with Grimme's free-rotor entropy for modes under about 100 cm⁻¹. Small imaginary wavenumbers, which waters' nearly free turns often give, count as real. The terms include the spin's multiplicity and the symmetry number, which for a complex and its clusters is that of its donors on the nearest ideal polyhedron, halved if it's chiral and its ligand isn't. A linear complex has the whole molecule's, if that is larger. Other forms, conformers and orbital degeneracy aren't counted. Solutes are at 1 mol/L, and water is the pure liquid.", "stand_ins": "So it searched again, with a closed-shell element standing in for the centre, for the forms and outer waters of [Hf(OH)₆]²⁻, and for the forms and outer waters of [Hf(C₃H₂O₄)(OH)₄]²⁻. DFT relaxed both results with the real element, and the second was taken if it was clearly lower or a new form.", "open_forms": "Where one of the free ligand's lowest forms was closed by a hydrogen bond from an acidic OH, its open conformers were searched too, and the lowest was also given outer waters, unless it lay far higher.", "energies": "Final energies are single points by PySCF, in the def2-TZVPD basis with density fitting, in SMD's continuum of water at 25 °C, with SMD18's radii for Br and I and at least 2 Å for each metal. Elements past Kr have def2's scalar-relativistic core potentials, and there is no other relativity, no spin–orbit coupling and no counterpoise correction. The second continuum is C-PCM, with 1.2 times the van der Waals radii (1.32 Å for H, and at least 2.4 Å for metals) and no surface tensions. The values in a vacuum are on the same structures. There most ions with two or more negative charges don't bind their last electrons, which only the basis holds in. CCSD(T) is a composite estimate of its basis limit in a vacuum, with ωB97M-V's solvation energy added: Hartree–Fock in quadruple zeta, MP2's correlation extrapolated from triple and quadruple zeta (both by PySCF), and Psi4's DLPNO-CCSD(T) less its local MP2 in triple zeta, with its normal cut-offs, but for a tight one on pairs and looser ones on triples. The bases are jun-cc-pV(n+d)Z for H, B to F and Al to Cl, cc-pwCVnZ for the d block, and aug-cc-pwCVnZ less its highest diffuse shell for the heavier p block, with core potentials from Cu on. The d block's outer cores and the heavier p block's d shells are correlated, and other cores are frozen. On 14 small reactions of ours, the local approximation was 0.014 eV (0.6% of their mean size) from canonical CCSD(T) on average, and at most 0.04 eV (3%), and bound every complex a little too weakly.", "water": "With outer waters, a water molecule's chemical potential is the step from (H₂O)₁₂ to (H₂O)₁₃, by the means of about 16 searches of each. Without them, it's that of one molecule in the continuum, at 55.34 mol/L.", "properties": "Charges, spins and Wiberg's bond orders are of ωB97M-V's orbitals in SMD, in intrinsic atomic orbitals that are built on the free atoms' Hartree–Fock orbitals. The frontier levels are that calculation's too, where the lowest empty one is often a diffuse state, and the dipole is about the centre of mass.", "tests": "Of 464 species that were searched again with twice the starts, 13 came out over 14 kJ/mol lower with outer waters, which is 2.5 powers of ten in a constant, and 13 as much higher. The largest fall was 25 kJ/mol. Of 925 searches of outer waters on ions that had several, 1 ended over 25 kJ/mol above their middle one, or the lower of two. Such a stray is left out, but wouldn't be noticed in a complex with a ligand, which nearly always has only one. In 189 reactions with no outer waters, ωB97M-V/def2-QZVPPD was 2.9 kJ/mol from the main method on average (4.2% of their free energies' mean size). In 189 reactions with no outer waters, ωB97M-V by Psi4 was 0.9 kJ/mol from the main method on average (1.3% of their free energies' mean size).", "runs": "The runs below include those on rival forms, whose warnings needn't apply to the forms that are used."}, "doubts": ["Some of these results are doubtful; see the notes after them."], "results": [{"model": "with 12 outer waters", "equation": "[Hf(OH)₆]²⁻ + C₃H₄O₄ ⇌ [Hf(C₃H₂O₄)(OH)₄]²⁻ + 2 H₂O", "known_error": "We found too few measured constants of this sort to check it. As a rough guide, this is the check of our binding constants. Against 553 binding constants that were measured, or follow from measured constants, ωB97M-V's values with 12 outer waters were 2.5 powers of ten off on average (50% of their mean size), with a mean error of +1.8.", "scatter": "Independent searches of one solute's outer waters scatter by about 6 kJ/mol, which here is a standard deviation of about 1.3 in the value.", "log₁₀ K of exchange": {"ωB97M-V": 15.4, "PBE0-D3(BJ)": 15.9, "r²SCAN-D4": 14.5, "CCSD(T)": 15.6}, "agreement": "The 4 methods agree in sign, and span 1.4, or 9% of ωB97M-V's value. They share the structures and the model of the water, whose errors aren't in that spread."}, {"model": "with no outer waters", "equation": "[Hf(OH)₆]²⁻ + C₃H₄O₄ ⇌ [Hf(C₃H₂O₄)(OH)₄]²⁻ + 2 H₂O", "known_error": "We found too few measured constants of this sort to check it. As a rough guide, this is the check of our binding constants. Against 553 binding constants that were measured, or follow from measured constants, ωB97M-V's values with no outer waters were 9.3 powers of ten off on average (185% of their mean size), with a mean error of +9.3.", "log₁₀ K of exchange": {"ωB97M-V": 21.0, "PBE0-D3(BJ)": 22.3, "r²SCAN-D4": 21.6, "LC-ωPBE-D3(BJ)": 22.0, "CCSD(T)": 21.2}, "agreement": "The 5 methods agree in sign, and span 1.3, or 6% of ωB97M-V's value. They share the structures and the model of the water, whose errors aren't in that spread.", "in_another_continuum": {"ωB97M-V in C-PCM": 23.1}}], "free_energy's_parts_kJ_per_mol": {"ωB97M-V energy in a vacuum": -234.0, "ωB97M-V SMD solvation": 127.0, "B3LYP-D4 nuclear motion, with spin and symmetry": -12.8, "total with no outer waters": -119.8, "ωB97M-V change to the model with outer waters": 31.8, "total with 12 outer waters": -88.0}, "species": [{"species": "[Hf(OH)₆]²⁻", "spin": "singlet", "coordination_number": 6, "shape": "octahedral", "bonds_to_the_centre": [{"donor": "OH", "B3LYP-D4_lengths_Å": [2.108, 2.112, 2.114, 2.118, 2.126, 2.126], "ωB97M-V_bond_orders": [0.65, 0.64, 0.63, 0.62, 0.61, 0.61]}], "ωB97M-V_charges_e": {"Hf": 1.63, "OH, on average": -0.6}, "most_positive_proton": {"on": "O", "ωB97M-V_charge_e": 0.374, "B3LYP-D4_bond_length_Å": 0.967}, "ωB97M-V_levels_eV": {"highest filled": -9.742, "lowest empty": 0.902}, "ωB97M-V_dipole_D": 4.45, "ωB97M-V_SMD_solvation_energy_kJ_per_mol": -929.7, "CCSD_T1_diagnostic": 0.016, "B3LYP-D4_zero_point_energy_kJ_per_mol": 187.4, "B3LYP-D4_symmetric_stretch_of_the_bonds_to_the_centre_cm⁻¹": 537, "symmetry_number": 24, "searched": {"relaxations by the learned potential": 528, "constitutions ranked by DFT": 17, "forms that DFT began to relax": 11}, "its_clusters_with_outer_waters": [{"hydrogen_bonds_given_to_the_outer_waters": 6, "hydrogen_bonds_taken_from_them": 11, "ωB97M-V_charge_on_them_e": -0.8, "B3LYP-D4_bonds_to_the_centre_Å": {"OH": [2.093, 2.116, 2.118, 2.132, 2.136, 2.139]}, "ωB97M-V_chemical_potential_less_that_with_no_outer_waters_kJ_per_mol": -43.4}, {"hydrogen_bonds_given_to_the_outer_waters": 4, "hydrogen_bonds_taken_from_them": 11, "ωB97M-V_charge_on_them_e": -0.84, "B3LYP-D4_bonds_to_the_centre_Å": {"OH": [2.063, 2.105, 2.118, 2.138, 2.14, 2.162]}, "ωB97M-V_chemical_potential_less_that_with_no_outer_waters_kJ_per_mol": -56.5}, {"hydrogen_bonds_given_to_the_outer_waters": 4, "hydrogen_bonds_taken_from_them": 11, "ωB97M-V_charge_on_them_e": -0.83, "B3LYP-D4_bonds_to_the_centre_Å": {"OH": [2.102, 2.112, 2.114, 2.127, 2.134, 2.139]}, "ωB97M-V_chemical_potential_less_that_with_no_outer_waters_kJ_per_mol": -53.1}]}, {"species": "C₃H₄O₄", "spin": "singlet", "the_ligands'_movable_protons_are_on": {"carboxyl O": 2}, "most_positive_proton": {"on": "O", "ωB97M-V_charge_e": 0.434, "B3LYP-D4_bond_length_Å": 0.977}, "ωB97M-V_most_negative_donor's_charge_e": -0.59, "ωB97M-V_levels_eV": {"highest filled": -10.992, "lowest empty": 0.852}, "ωB97M-V_dipole_D": 4.01, "ωB97M-V_SMD_solvation_energy_kJ_per_mol": -56.5, "CCSD_T1_diagnostic": 0.0157, "B3LYP-D4_zero_point_energy_kJ_per_mol": 200.4, "symmetry_number": 1, "searched": {"relaxations by the learned potential": 352, "constitutions ranked by DFT": 2, "forms that DFT began to relax": 8}, "other_forms": [{"form": "C₃H₄O₄", "spin": "singlet", "the_ligands'_movable_protons_are_on": {"carboxyl O": 2}, "conformation": "closed by a hydrogen bond from an acidic OH to another of its oxygens", "free_energy_above_it_with_no_outer_waters_kJ_per_mol": {"ωB97M-V": -3.6, "PBE0-D3(BJ)": -7.9, "r²SCAN-D4": -8.0, "LC-ωPBE-D3(BJ)": -5.3}}], "forms_compared_with_outer_waters": {"about": "Each is from its own search, and as DFT left it. Their free energies are by ωB97M-V and the learned potential's vibrations, and are unsure by about 10 kJ/mol. ", "forms": [{"form": "C₃H₄O₄", "spin": "singlet", "the_ligands'_movable_protons_are_on": {"carboxyl O": 2}, "free_energy_kJ_per_mol": 0}, {"form": "C₃H₄O₄", "spin": "singlet", "the_ligands'_movable_protons_are_on": {"carboxyl O": 2}, "conformation": "closed by a hydrogen bond from an acidic OH to another of its oxygens", "free_energy_kJ_per_mol": 7}]}, "its_clusters_with_outer_waters": [{"hydrogen_bonds_given_to_the_outer_waters": 2, "hydrogen_bonds_taken_from_them": 4, "ωB97M-V_charge_on_them_e": 0.11, "ωB97M-V_chemical_potential_less_that_with_no_outer_waters_kJ_per_mol": 4.6}, {"hydrogen_bonds_given_to_the_outer_waters": 2, "hydrogen_bonds_taken_from_them": 5, "ωB97M-V_charge_on_them_e": 0.05, "ωB97M-V_chemical_potential_less_that_with_no_outer_waters_kJ_per_mol": -3.6}, {"hydrogen_bonds_given_to_the_outer_waters": 2, "hydrogen_bonds_taken_from_them": 3, "ωB97M-V_charge_on_them_e": 0.13, "ωB97M-V_chemical_potential_less_that_with_no_outer_waters_kJ_per_mol": 4.9}]}, {"species": "[Hf(C₃H₂O₄)(OH)₄]²⁻", "spin": "singlet", "coordination_number": 6, "shape": "octahedral", "opposite_each_other": ["OH and OH", "OH and carboxyl O of C₃H₂O₄", "OH and carboxyl O of C₃H₂O₄"], "bonds_to_the_centre": [{"donor": "carboxyl O of C₃H₂O₄", "B3LYP-D4_lengths_Å": [2.201, 2.224], "ωB97M-V_bond_orders": [0.42, 0.4]}, {"donor": "OH", "B3LYP-D4_lengths_Å": [2.039, 2.06, 2.078, 2.081], "ωB97M-V_bond_orders": [0.77, 0.74, 0.69, 0.68]}], "ωB97M-V_charges_e": {"Hf": 1.65, "C₃H₂O₄": -1.46, "OH, on average": -0.55}, "most_positive_proton": {"on": "O", "ωB97M-V_charge_e": 0.388, "B3LYP-D4_bond_length_Å": 0.966}, "ωB97M-V_levels_eV": {"highest filled": -9.772, "lowest empty": 0.855}, "ωB97M-V_dipole_D": 3.08, "ωB97M-V_SMD_solvation_energy_kJ_per_mol": -797.6, "CCSD_T1_diagnostic": 0.0168, "B3LYP-D4_zero_point_energy_kJ_per_mol": 265.9, "symmetry_number": 2, "searched": {"relaxations by the learned potential": 880, "constitutions ranked by DFT": 75, "forms that DFT began to relax": 20}, "other_forms": [{"form": "[Hf(C₃H₂O₄)(OH)₄(H₂O)]²⁻", "spin": "singlet", "shape": "octahedral", "donors": {"carboxyl O of C₃H₂O₄": 1, "OH": 4, "H₂O": 1}, "free_energy_above_it_with_no_outer_waters_kJ_per_mol": {"ωB97M-V": 35.2, "PBE0-D3(BJ)": 32.6, "r²SCAN-D4": 28.3, "LC-ωPBE-D3(BJ)": 39.1}}], "B3LYP-D4_harmonic_wavenumbers_cm⁻¹": "27i 43 56 71 85 111 127 142 162 164 176 194 199 216 220 225 276 295 397 399 415 418 442 451 481 519 528 547 564 656 713 810 957 971 977 1166 1290 1350 1395 1431 1600 1620 3046 3156 3831 3844 3846 3846", "B3LYP-D4_atoms_Å": "Hf 0.000 0.000 0.000; O 0.468 -0.386 2.116; C 0.108 0.118 3.241; O 0.618 -0.212 4.326; C -1.027 1.139 3.232; C -0.943 2.237 2.172; O -0.670 1.887 0.969; O -1.171 3.414 2.505; H -1.130 1.588 4.226; H -1.950 0.572 3.016; O 1.915 0.813 -0.062; O 0.664 -1.819 -0.702; O -0.591 0.812 -1.774; O -1.846 -0.851 0.430; H -0.978 1.694 -1.858; H 1.594 -1.900 -0.954; H -2.063 -1.237 1.288; H 2.529 0.761 0.681", "its_clusters_with_outer_waters": [{"hydrogen_bonds_given_to_the_outer_waters": 2, "hydrogen_bonds_taken_from_them": 10, "ωB97M-V_charge_on_them_e": -0.66, "B3LYP-D4_bonds_to_the_centre_Å": {"carboxyl O of C₃H₂O₄": [2.174, 2.175], "OH": [2.064, 2.067, 2.085, 2.103]}, "ωB97M-V_chemical_potential_less_that_with_no_outer_waters_kJ_per_mol": -35.3}], "the_first_cluster's_B3LYP-D4_atoms_Å": "Hf 0.000 0.000 0.000; O 0.611 -0.239 2.074; C 0.213 0.194 3.212; O 0.643 -0.260 4.289; C -0.860 1.278 3.246; C -0.832 2.282 2.103; O -0.758 1.824 0.908; O -0.910 3.500 2.350; H -0.834 1.793 4.212; H -1.825 0.743 3.172; O 1.836 0.972 -0.331; O 0.893 -1.831 -0.443; O -0.656 0.692 -1.831; O -1.755 -0.998 0.440; H -0.314 1.580 -2.052; H 1.793 -1.779 -0.797; H -1.832 -1.676 1.146; H 2.508 1.078 0.355; O -3.947 0.593 0.585; H -4.623 0.115 0.084; H -3.144 0.009 0.536; O 0.714 -3.622 1.588; H 1.220 -3.296 2.369; H 0.840 -2.941 0.875; O -2.991 0.231 -3.101; H -2.766 0.155 -4.040; H -2.131 0.450 -2.650; O -0.310 4.911 0.041; H -0.537 4.428 0.875; H 0.255 5.645 0.323; O -2.973 -2.187 -1.687; H -2.564 -1.775 -0.881; H -3.075 -1.419 -2.293; O 0.368 -1.013 -3.765; H 0.109 -1.889 -3.414; H -0.032 -0.384 -3.117; O -1.817 -3.009 2.383; H -2.412 -3.721 2.105; H -0.911 -3.311 2.112; O 2.011 -2.610 3.825; H 1.874 -3.163 4.608; H 1.539 -1.762 4.024; O 2.885 -0.226 -2.609; H 2.547 0.219 -1.795; H 2.074 -0.559 -3.049; O 0.980 3.166 -1.774; H 1.388 2.459 -1.217; H 0.542 3.767 -1.133; O -0.498 -3.333 -2.210; H -1.418 -2.987 -2.111; H 0.021 -2.799 -1.551; O -0.489 -5.438 -0.303; H -0.060 -4.960 0.433; H -0.528 -4.768 -1.022"}], "notes_on_the_results": {"doubts": ["[Hf(OH)₆]²⁻: In a cluster with outer waters: It has an imaginary wavenumber of 114i cm⁻¹, which was counted as real, so it may not be a minimum."]}, "run_times": ["a search by a learned potential (OrbMol-v2, with a cheap continuum), with single points by B3LYP-D4 in C-PCM water in PySCF, 3 runs (3 to 13 atoms): 18 to 197 s each on 8 vCPUs (AMD EPYC).", "relaxation of the likeliest forms by B3LYP-D4 in C-PCM water, in PySCF, 6 runs (13 to 24 atoms): 139 to 1,080 s each on 8 vCPUs (AMD EPYC, Intel Xeon).", "a search by a learned potential (OrbMol-v2, with a cheap continuum), with single points and forces by B3LYP-D4 in C-PCM water in PySCF, 2 runs (11 to 19 atoms): 156 to 246 s each on 8 vCPUs (AMD EPYC).", "a search by a learned potential (OrbMol-v2, with a cheap continuum and a closed-shell stand-in for the centre), with single points by B3LYP-D4 in C-PCM water in PySCF (13 atoms): 66 s on 8 vCPUs (Intel Xeon).", "a search by a learned potential (OrbMol-v2, with a cheap continuum and a closed-shell stand-in for the centre), with single points and forces by B3LYP-D4 in C-PCM water in PySCF (19 atoms): 197 s on 8 vCPUs (AMD EPYC).", "relaxation of the likeliest forms by B3LYP-D4 in C-PCM water, in PySCF, 3 runs (3 to 11 atoms): 17 to 144 s each on 4 vCPUs (AMD EPYC).", "vibrations by B3LYP-D4 in C-PCM water, in PySCF, 3 runs (3 to 11 atoms): 5 to 209 s each on 4 vCPUs (AMD EPYC).", "def2-TZVPD single points in PySCF, in four functionals in SMD water, and in ωB97M-V also in C-PCM and a vacuum, 15 runs (3 to 21 atoms): 11 to 1,311 s each on 4 vCPUs (AMD EPYC, Intel Xeon).", "vibrations by B3LYP-D4 in C-PCM water, in PySCF, 3 runs (13 to 21 atoms): 157 to 558 s each on 16 vCPUs (AMD EPYC, Intel Xeon).", "a search for forms with more bound waters by a learned potential (OrbMol-v2, with a cheap continuum), with single points by B3LYP-D4 in C-PCM water in PySCF, 2 runs (19 to 24 atoms): 61 to 127 s each on 8 vCPUs (AMD EPYC).", "a search of outer waters by a learned potential (OrbMol-v2, with a cheap continuum), 10 runs (47 to 54 atoms): 453 to 1,184 s each on 32 vCPUs (AMD EPYC, Intel Xeon).", "relaxation with outer waters by B3LYP-D4 in C-PCM water, in PySCF, 14 runs (47 to 54 atoms): 398 to 1,432 s each on 16 vCPUs (AMD EPYC, Intel Xeon).", "a search of outer waters by a learned potential (OrbMol-v2, with a cheap continuum), with a closed-shell stand-in for the centre, 4 runs (49 to 54 atoms): 694 to 1,357 s each on 32 vCPUs (AMD EPYC, Intel Xeon).", "vibrations with outer waters by B3LYP-D4 in C-PCM water, in PySCF, 12 runs (47 to 54 atoms): 1,106 to 2,318 s each on 32 vCPUs (AMD EPYC, Intel Xeon).", "def2-TZVPD single points in PySCF, in three functionals in SMD water, 9 runs (47 to 49 atoms): 655 to 1,094 s each on 16 vCPUs (AMD EPYC, Intel Xeon).", "a search by a learned potential (OrbMol-v2, with a cheap continuum), with single points and forces by B3LYP-D4 in C-PCM water in PySCF, 2 runs (24 to 27 atoms): 423 to 626 s each on 16 vCPUs (AMD EPYC).", "a search by a learned potential (OrbMol-v2, with a cheap continuum and a closed-shell stand-in for the centre), with single points and forces by B3LYP-D4 in C-PCM water in PySCF, 2 runs (24 to 27 atoms): 389 to 664 s each on 16 vCPUs (AMD EPYC).", "def2-TZVPD single points in PySCF, in three functionals in SMD water (54 atoms): 799 s on 32 vCPUs (Intel Xeon)."]}